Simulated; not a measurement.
{"fragment": "Ti(HBr)(NH)Br", "formula": "TiH2NBr2", "face": "TiN(100)", "about": "Part of a network of reactions for the thermal atomic layer deposition of TiN on itself. The slab was cut from the crystal at rev-vdW-DF2's lattice (a = 4.230 Å), and is 6.4 Å thick, with its lowest 50% of atoms held and N and Ti outermost. In rev-vdW-DF2 it had the lowest surface energy of 6 endings with the film's own formula, of 6 low-index faces that aren't polar, each in its smallest cell. In rev-vdW-DF2's tests of this slab with Cl, CO and an adatom, a finer k-mesh than the energies' moved an energy of adsorption by up to 0.03 eV (1.4%), a wider cell (where the site was the same) by 0.010 eV (0.5%), and more held layers by 0.12 eV (6.2%), where the percentages are of those energies' mean size. Its low work function can bring the program's warning of density in the vacuum, but 7.5 Å more vacuum moved the energies of NH₃, NH₂ and Br by under 0.001 eV (0.1% of their binding). Vibrations are taken on a rigid slab, so by the reduced mass the stretch of a bond to one of its N, other than H's, can be a quarter or more too low.", "method": "Plane-wave PAW DFT. rev-vdW-DF2 made the structures and vibrations, from starts that learned potentials proposed, and r²SCAN+rVV10, optB88-vdW and RPBE are single points on those structures. optB88-vdW is close kin to rev-vdW-DF2, so their agreement shows little, and RPBE has no dispersion, so it binds large fragments too weakly. A star marks what is adsorbed. Each fragment is alone in its cell on a clean face, where a film that grows is crowded and rough. Energies are electronic, with no zero-point energy unless they say so. The slab is Ti48N48, with its lowest 48 atoms held, in a cell of 1.07 nm² by 25 Å, with a dipole correction. Its k-mesh is 2×2 shifted for structures and 3×3 for energies, which are extrapolated from a Gaussian smearing of 0.2 eV. Each energy had a search for lower electronic states. rev-vdW-DF2's also tested for a magnet, and the other methods have spin only where it found one. Free molecules and solids were relaxed in rev-vdW-DF2 too, in cells and meshes of their own, and each method has one cutoff for them and the slab. Atoms count as bonded within 1.22 times the sum of their covalent radii plus 0.1 Å, and hollows of different stacking aren't told apart. Wavenumbers are with the slab held still, so by the reduced mass the stretch of a bond to one of its atoms is too low, by up to about half where that atom is much the lighter.", "search": "The learned potential PET-MAD relaxed 112 starts, which were made by docking it at random sites. It then tried 64 changes to the lowest. Another learned potential relaxed 144 more starts. DFT relaxed 5 of the proposed structures.", "known_errors": ["Against 9 binding energies of H, O and small molecules on Ru, Rh and Ir, derived from measurements, the mean absolute error was 0.33 eV (29% of the mean size) in rev-vdW-DF2, 0.49 (43%) in r²SCAN+rVV10, 0.33 (29%) in optB88-vdW and 0.29 (25%) in RPBE. In rev-vdW-DF2, all of them were too strong. RPBE's error is mostly that of NH₃ and two alkanes, which it binds too weakly or not at all. In rev-vdW-DF2, 7 differences between them of over 0.2 eV (0.61 on average) were 25% off, and 100% had the right sign. So rev-vdW-DF2 missed our pass mark (0.2 eV and 25%, with differences under 50% off and 85% right in sign). Trends between faces are barely tested. No measured case had a halogen, a precursor or a large ligand, or was on Mo or a compound.", "In all 26 whole reactions that were checked against tabulated enthalpies (of metal halides, carbonyls and RuO₄), all four methods put the way from the gaseous precursor to the film too far uphill, by a mean 1.6 to 1.9 eV a molecule (47% to 57% of the mean size). Their spread doesn't show this error, and how it's shared among the steps is unknown.", "A random 75 early fragments were searched again, about three times as hard and from another seed. In rev-vdW-DF2 that found a state over 0.1 eV lower (3% of a mean formation energy) in 6 of them, by at most 0.8 eV. The larger ones among them had had about 50 to 65 starts on PET-MAD, where later ones have 112."], "first_starts_that_became_something_else_on_PET-MAD": {"Ti(NH)Br2* + H*": 72, "Ti(NH2)Br2*": 10, "TiH(NH)Br2*": 2}, "formation_energy_eV": {"reaction": "Ti(solid) + 2 HBr(g) + NH3(g) → Ti(HBr)(NH)Br* + 1.5 H2(g)", "rev-vdW-DF2": -2.95, "r²SCAN+rVV10": -3.3, "optB88-vdW": -3.28, "RPBE": -1.67, "range": "1.63 eV, 58% of their mean size (0.35 eV without RPBE)", "signs": "agree"}, "in_rev-vdW-DF2": {"bonded": "Ti to 1 N and 4 Ti; Br to 1 Ti; N to 1 Ti", "bonds_to_the_slab_Å": {"Ti1–N(s)": [1.97], "Ti1–Ti(s)": [2.79, 2.84, 3.11, 3.35], "Br4–Ti(s)": [2.84], "N5–Ti(s)": [2.05]}, "own_bonds_Å": {"Ti1–Br2": 2.6, "Br2–H3": 1.54, "Ti1–Br4": 2.53, "Ti1–N5": 1.83, "N5–H6": 1.02}, "bader_charge_e": -0.38, "bader_charges_e": {"Ti1": 1.5, "Br2": -0.27, "H3": 0.03, "Br4": -0.68, "N5": -1.32, "H6": 0.36}, "work_function_eV": {"clean": 3.17, "with_it": 3.65}, "d_band_centre_of_the_bonded_atoms_when_clean_eV": 0.79, "largest_move_of_a_slab_atom_Å": 0.24, "wavenumbers_cm-1": "32 46 48 73 91 111 168 190 235 274 306 392 414 459 567 719 1617 3427", "poses_and_their_eV_above_it_on_the_structures_mesh": [["Ti to 1 N and 4 Ti; Br to 1 Ti; N to 1 Ti", 0.0], ["Ti to 1 N and 4 Ti; Br to 1 Ti; N to 1 Ti", 0.08], ["Ti to 1 N and 4 Ti; Br to 1 Ti; N to 1 Ti", 0.11]], "structure_Å": "Ti1 0.00 0.00 2.00; Br2 2.29 0.37 3.18; H3 2.27 0.15 4.70; Br4 -0.20 -2.40 2.77; N5 -0.76 1.66 2.11; H6 -1.17 2.33 2.77; Ti(s) -0.78 1.95 0.08; Ti(s) 1.83 0.26 -0.10; Ti(s) -2.50 -0.61 -0.14; Ti(s) 0.07 -2.34 -0.06; N(s) -0.33 -0.19 0.07"}, "run_times": ["a search for a fragment's poses with the learned potential PET-MAD (102 atoms): 563 s on 16 vCPUs (AMD EPYC).", "relaxations with a learned potential, and not DFT (102 atoms): 29 s on one shared H100.", "rev-vdW-DF2 relaxation of a slab, 6 runs (96 to 102 atoms): 72 to 451 s each on 16 vCPUs (AMD EPYC, Intel Xeon).", "rev-vdW-DF2 single point on a slab, with a search for lower electronic states, 3 runs (96 to 102 atoms): 53 to 753 s each on 16 vCPUs (AMD EPYC, Intel Xeon).", "r²SCAN+rVV10 single point on a slab, with a search for lower electronic states, 2 runs (96 to 102 atoms): 141 to 162 s each on 16 vCPUs (AMD EPYC).", "optB88-vdW single point on a slab, with a search for lower electronic states, 2 runs (96 to 102 atoms): 53 to 105 s each on 16 vCPUs (AMD EPYC, Intel Xeon).", "RPBE single point on a slab, with a search for lower electronic states, 2 runs (96 to 102 atoms): 69 to 125 s each on 16 vCPUs (Intel Xeon).", "rev-vdW-DF2 force constants of an adsorbate by finite differences in the DFT code (102 atoms): 639 s on 16 vCPUs (AMD EPYC)."]}